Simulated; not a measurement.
{"formula": "Mg3ZnO4", "space_group": "Cm", "property": "piezoelectric response", "method": {"name": "r²SCAN, from the Berry phases and stresses of strained cells, the Born charges and the vibrations at Γ, at 0 K", "program": "dft", "known_error": "In our tests of r²SCAN on three crystals like wurtzite, d₃₃ was 2 to 20% from the measured one, and a soft crystal's coefficients, or those whose electrons' and atoms' parts largely cancel, can be much further off."}, "notes": ["The coefficients are the independent ones of one domain, in Voigt's notation, with x along a and y in the plane of a and b. e is for a held strain, and d for a free crystal.", "The remaining notes are on the crystal's structure and ground state.", "The gap in r²SCAN is typically 20 to 30% too narrow, by our tests."], "caution": "The crystal's structure or ground state is in some doubt; see the notes after the results.", "values": {"largest_longitudinal_e_C_per_m2": 1.7, "largest_longitudinal_d_pC_per_N": 23.3, "largest_shear_d_pC_per_N": 27.2, "size_of_hydrostatic_d_pC_per_N": 4.2, "largest_longitudinal_g_mV_m_per_N": 201, "largest_thickness_coupling_k2_percent": 22.6, "largest_shear_thickness_coupling_k2_percent": 30.4, "largest_clamped_film_e31f_C_per_m2": 1.78, "largest_harvesting_figure_GPa": 38.3, "e_C_per_m2": {"e11": -0.83, "e12": 0.58, "e13": -0.07, "e15": -0.98, "e24": 0.21, "e26": 0.36, "e31": -0.87, "e32": 0.34, "e33": 0.36, "e35": -0.3}, "d_pC_per_N": {"d11": -12.1, "d12": 8.2, "d13": 0.2, "d15": -26.1, "d24": 3.7, "d26": 6.6, "d31": -10.6, "d32": 4.7, "d33": 3.8, "d35": -10.2}, "elastic_constants_GPa": {"C11": 177, "C12": 102, "C13": 89.7, "C22": 206, "C23": 108, "C33": 202, "C44": 49.3, "C55": 44.2, "C66": 52.5, "C15": -17.2, "C25": -3.7, "C35": -3.3, "C46": 3.4}}, "structure": {"cell": {"a": 11.656, "b": 3.274, "c": 5.655, "beta": 119}, "sites": [["Mg", "2a", 0, 0, 0], ["Mg", "2a", 0.2488, 0, 0.915], ["Mg", "2a", 0.498, 0, 0.5028], ["Zn", "2a", 0.7461, 0, 0.4172], ["O", "2a", 0.0554, 0, 0.723], ["O", "2a", 0.3032, 0, 0.3046], ["O", "2a", 0.5503, 0, 0.2197], ["O", "2a", 0.8053, 0, 0.8086]], "relaxed_in": "r²SCAN", "starting_structure": "an ordered model of a disordered alloy, made by putting other elements into a structure from the Materials Project or the Crystallography Open Database and relaxing it with the learned potential PET-OMat"}, "ground_state": {"method": "r²SCAN", "program": "dft", "energy_above_hull_meV_per_atom": 82, "magnetic_order": "none"}, "notes_on_the_results": {"notes": ["The longitudinal e is largest in size along (x, y, z) = (0.87, 0.00, 0.48), at −1.70 C/m². Of that, +0.24 comes from the electrons with the atoms held, and −1.94 from the atoms' shifts, to which the vibration at 445 cm⁻¹ (64% Mg and 36% O, by kinetic energy) gives −1.00.", "A plate's most nearly longitudinal thickness vibration has a coupling k² of up to 22.6%, with the plate's normal along (x, y, z) = (0.88, 0.00, 0.48). Along it, the static permittivity with the cell held is 7.2, and the stiffness against stretching is 155 GPa. A shear thickness vibration's k² is up to 30.4%, with the normal along (x, y, z) = (0.44, 0.00, 0.90). Its motion is along (x, y, z) = (0.92, 0.00, −0.39), with an e of 1.02 C/m² in size and a stiffness at zero field of 39.7 GPa. The static permittivity along that normal is 6.8.", "In a film that its substrate holds in the plane, the transverse coefficient e₃₁,f, which is the charge on its faces for a stretch in the plane, is up to 1.78 C/m² in size, with the film's normal along (x, y, z) = (0.87, 0.00, 0.48). With that normal, e₃₁,f is +1.78 C/m² for a stretch along (x, y, z) = (0.00, 1.00, 0.00), against +1.76 for one across that. Of the +1.78, −0.29 comes from the electrons with the atoms held, and +2.07 from the atoms' shifts, to which the vibration at 445 cm⁻¹ (64% Mg and 36% O, by kinetic energy) gives +1.11. The harvesting figure e₃₁,f²/ε is up to 38.3 GPa, with the normal along (x, y, z) = (0.87, 0.00, 0.48), where the film's relative permittivity is 9.3.", "In size, the largest longitudinal d is 23.3 pC/N, along (x, y, z) = (0.87, 0.00, 0.48). The largest voltage coefficient g of a plate with electrodes on its faces, which is d over the free crystal's permittivity, both along its normal, is 201 mV m/N, along (x, y, z) = (0.88, 0.00, 0.48). The largest shear coefficient of any cut is 27.2 pC/N in size, with the field along (x, y, z) = (0.47, 0.00, 0.88), and the shear in a plane that contains the field. The hydrostatic coefficient, which is the polarisation that an equal pressure on all sides gives, is 4.2 pC/N in size.", "The remaining notes are on the crystal's structure and ground state.", "Another structure of this formula, one from the Materials Project in space group Pm-3m, lies 60 meV per atom below the crystal."]}, "run_times": {"this_property": ["r²SCAN DFPT Γ-point phonons, permittivity and Born charges with their ground state (8 atoms, 96 k-points, further k-points of its own for the field's response): 18 s on 16 vCPUs (Intel Xeon).", "r²SCAN single point with Berry-phase polarisation, 9 runs (8 atoms, 320 k-points): 19 to 40 s each on 4 vCPUs (AMD EPYC), summing to 4.5 min.", "Together these used 23 vCPU-minutes."]}}